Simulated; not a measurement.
{"formula": "BaMgGa2Al", "space_group": "I-4m2", "property": "relaxed structure and formation energy", "method": {"name": "r²SCAN", "program": "dft", "known_error": "On alloys and other crystals with few anions or none in our tests, it missed measured formation enthalpies by 0.05 eV per atom and volumes by 1.5% on average. Its competing phases and elements may have used one too. Put on one zero, their energies agreed within 0.13 meV per atom in nine of ten, but about one magnetic run in fifty ended in another state."}, "notes": ["A learned potential took the relaxation's first steps, and DFT finished it. No distortion of lower symmetry was looked for, except any that an order of spins or orbitals brings, so the crystal may be unstable against one.", "The hull is built from a list of measured and predicted phases of these elements, in the same method. Most of those were relaxed by a learned potential and then loosely by DFT, which in a few left the potential's cell as it was.", "The states at the Fermi level are averaged over about 0.1 eV.", "The formation energy is relative to bcc Ba, hcp Mg, α-Ga and fcc Al.", "Our list of phases has no other structure of this formula, so none was compared."], "values": {"formation_energy_eV_per_atom": -0.426, "energy_above_hull_meV_per_atom": 0, "cohesive_energy_eV_per_atom": 3.03, "band_gap_eV": 0.0, "states_at_fermi_level_per_eV_per_atom": 0.34, "unenhanced_sommerfeld_coefficient_mJ_per_K2_per_mol_of_atoms": 0.81, "density_g_per_cm3": 4.56, "volume_Å3_per_atom": 23.89, "magnetic_order": "none", "dimensions_of_bonding": 3, "is_polar": false, "nearest_neighbours_Å": {"Ga–Ga": 2.66, "Ga–Al": 2.76, "Mg–Ga": 2.76, "Ba–Ga": 3.48}, "neighbours": {"Ba": "8 Ga at 3.48 Å, 4 Mg at 3.68 Å and 4 Al at 3.68 Å", "Mg": "4 Ga at 2.76 Å, 4 Al at 3.21 Å and 4 Ba at 3.68 Å [distorted cuboctahedron]", "Ga": "1 Ga at 2.66 Å, 2 Mg at 2.76 Å, 2 Al at 2.76 Å and 4 Ba at 3.48 Å", "Al": "4 Ga at 2.76 Å, 4 Mg at 3.21 Å and 4 Ba at 3.68 Å [distorted cuboctahedron]"}, "lowest_mixture_of_other_formulas": [{"formula": "BaGa2Al2", "space_group": "I4/mmm", "share_of_atoms": 0.5, "formation_energy_eV_per_atom": -0.438, "structure_is_from": "the Materials Project"}, {"formula": "BaMg2Ga2", "space_group": "I4/mmm", "share_of_atoms": 0.5, "formation_energy_eV_per_atom": -0.389, "structure_is_from": "OQMD"}], "energy_above_that_mixture_meV_per_atom": -12}, "structure": {"cell": {"a": 4.546, "c": 11.557}, "sites": [["Ba", "2a", 0, 0, 0], ["Mg", "2c", 0, 0.5, 0.25], ["Ga", "4e", 0, 0, 0.3851], ["Al", "2d", 0, 0.5, 0.75]], "relaxed_in": "r²SCAN", "before_relaxation": {"source": "a calculated one from the Open Quantum Materials Database", "space_group": "I-4m2", "cell": {"a": 4.58, "c": 11.505}, "sites": [["Ba", "2a", 0, 0, 0], ["Mg", "2c", 0, 0.5, 0.25], ["Ga", "4e", 0, 0, 0.3849], ["Al", "2d", 0, 0.5, 0.75]]}}, "notes_on_the_results": {"notes": ["The relaxed crystal is itself among the listed phases, one from Alexandria.", "No moments survive from a start with parallel spins."]}, "run_times": {"relaxation_and_ground_state": ["The learned potential PET-MAD, first guess at the structure, which DFT may not use (5 atoms): 16 s on 4 vCPUs (AMD EPYC).", "r²SCAN single point, 4 runs (5 atoms): from 7 s (256 k-points, light settings) to 12 s (864 k-points) on 4 vCPUs (AMD EPYC), summing to 37 s.", "r²SCAN relaxation (5 atoms, 400 k-points, 5 steps): 17 s on 4 vCPUs (AMD EPYC).", "r²SCAN single point with band energies (5 atoms, 400 k-points, bands at 153 k-points): 20 s on 4 vCPUs (AMD EPYC).", "Together these used 6.0 vCPU-minutes."]}}